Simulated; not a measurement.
{"formula": "Cu(O2)F", "space_group": "C222_1", "property": "relaxed structure and formation energy", "method": {"name": "r²SCAN+rVV10", "program": "dft", "known_error": "On layered crystals in our tests, it missed measured formation enthalpies by 0.08 eV per atom and volumes by 1.9% on average. Its competing phases and elements may have used any of our builds. Put on one zero, their energies agreed within 0.13 meV per atom in nine of ten, but about one magnetic run in fifty ended in another state."}, "notes": ["The hull is built from a list of measured and predicted phases of these elements, in the same method. Most of those were relaxed by a learned potential and then loosely by DFT, which in a few left the potential's cell as it was.", "In our tests the cohesive energies of 22 transition metals missed by 0.4 eV per atom on average, and a compound carries its elements' errors in proportion.", "The states at the Fermi level are averaged over about 0.1 eV.", "The formation energy is relative to fcc Cu, O₂ molecules and F₂ molecules.", "r²SCAN+rVV10 puts Cu's and Ag's filled d levels too high, so such a compound's gap is typically 0.8 to 1.5 eV too narrow, and can close."], "structure": {"cell": {"a": 5.737, "b": 6.263, "c": 4.546}, "sites": [["Cu", "4b", 0, 0.2145, 0.25], ["O", "8c", 0.1361, 0.3974, 0.9781], ["F", "4a", 0.1224, 0, 0]], "relaxed_in": "r²SCAN+rVV10", "before_relaxation": {"source": "a calculated one from the Open Quantum Materials Database", "space_group": "P2_1", "cell": {"a": 4.766, "b": 3.313, "c": 5.857, "beta": 107.78}, "sites": [["Cu", "2a", 0.2035, 0, 0.221], ["O", "2a", 0.2551, 0.7804, 0.5228], ["O", "2a", 0.49, 0.862, 0.6995], ["F", "2a", 0.1262, 0.153, 0.891]]}}, "values": {"formation_energy_eV_per_atom": -0.797, "energy_above_hull_meV_per_atom": 129, "cohesive_energy_eV_per_atom": 3.48, "band_gap_eV": 0.0, "states_at_fermi_level_per_eV_per_atom": 0.12, "unenhanced_sommerfeld_coefficient_mJ_per_K2_per_mol_of_atoms": 0.28, "density_g_per_cm3": 4.66, "volume_Å3_per_atom": 10.21, "magnetic_order": "none", "dimensions_of_bonding": 3, "is_polar": false, "nearest_neighbours_Å": {"O–O": 1.3, "Cu–O": 1.86, "Cu–F": 1.89}, "neighbours": {"Cu": "4 O (2 at 1.86 and 2 at 2.43 Å) and 2 F at 1.89 Å [2 more O at 2.76 Å]", "O": "1 O at 1.30 Å and 2 Cu at 1.86 and 2.43 Å", "F": "2 Cu at 1.89 Å (137° apart)"}, "shortest_distances_of_other_pairs_Å": {"Cu–Cu": 3.52}, "lowest_mixture_of_other_formulas": [{"formula": "Cu2OF2", "space_group": "C2/c", "share_of_atoms": 0.625, "formation_energy_eV_per_atom": -1.44, "structure_is_from": "our own calculations"}, {"formula": "O2", "space_group": "C2/m", "share_of_atoms": 0.375, "formation_energy_eV_per_atom": -0.068, "structure_is_from": "the Materials Project"}], "energy_above_that_mixture_meV_per_atom": 129}, "notes_on_the_results": {"notes": ["DFT reaches this structure both by itself and after a learned potential has taken the relaxation's first steps. No distortion of lower symmetry was looked for, except any that an order of spins or orbitals brings, so the crystal may be unstable against one.", "The crystal's relaxation began in space group P2_1 with 8 atoms in the primitive cell, and ended within 0.03 Å of the higher symmetry of space group C222_1.", "Through its 4 O and 2 F, Cu shares corners with 6 Cu (Cu–F/O–Cu 118 to 137°).", "The crystal's strongest bonds, judged by their lengths, formed layers before its relaxation, and now form a three-dimensional network. A bond that joins them, Cu–O, has shortened from 3.73 to 2.43 Å.", "Another structure of this formula, one from the Materials Project in space group Pmn2_1, lies 8 meV per atom below the crystal. That structure has a formation energy of −0.804 eV per atom and 10.1 Å³ per atom, and is listed with 8 atoms in its primitive cell. On its own mesh of k-points, that structure's gap is 0.2 eV in r²SCAN+rVV10 (a full calculation may find another magnetic order, and a gap that differs by about 1 eV).", "No lower state came from starting with parallel or opposed spins.", "It has no gap, as the valence and conduction bands overlap, by at least 0.34 eV."]}, "run_times": {"relaxation_and_ground_state": ["The learned potential PET-MAD, first guess at the structure, which DFT may not use (8 atoms): 14 s on 4 vCPUs (AMD EPYC).", "r²SCAN+rVV10 single point, 9 runs: from 8 s (8 atoms, 240 k-points, light settings) to 24 s (16 atoms, 120 k-points, spin-polarised, light settings) on 4 vCPUs (AMD EPYC), summing to 2.3 min.", "r²SCAN+rVV10 single point, 2 runs (16 atoms, 128 k-points, spin-polarised, light settings): 9 to 14 s each on 16 vCPUs (AMD EPYC).", "r²SCAN+rVV10 relaxation, 4 runs (8 atoms): from 10 s (200 k-points, 7 steps) to 25 s (180 k-points, 22 steps) on 16 vCPUs (AMD EPYC), summing to 67 s.", "r²SCAN+rVV10 relaxation (8 atoms, 100 k-points, 15 steps): 29 s on 4 vCPUs (AMD EPYC).", "r²SCAN+rVV10 single point with band energies, 2 runs (8 atoms, 600 k-points): 10 s (bands at 406 k-points) and 24 s (bands at 1,341 k-points) on 16 vCPUs (AMD EPYC).", "r²SCAN+rVV10 single point with band energies, 2 runs (8 atoms, 600 k-points): 12 s (bands at 7 k-points) and 13 s (bands at 11 k-points) on 4 vCPUs (AMD EPYC).", "Together these used 47 vCPU-minutes."]}}